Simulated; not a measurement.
{"formula": "AgBiFe2O6(O2)", "space_group": "P1", "property": "Bader charges", "method": {"name": "r²SCAN+U (U = 2.5 eV on Fe), with Bader's analysis of the density", "program": "our DFT code", "known_error": "In our tests on over 100 crystals, our DFT code's and VASP's mean charges of an element differed by 0.01 e in the median, and by about 0.3 e at most, in perchlorates, where our DFT code's match a calculation with all the electrons."}, "notes": ["Sites are numbered by element in the order of the structure's list, and are given only where an element's atoms differ by 0.05 e or more.", "A Bader charge is not an oxidation state: in a salt it's usually smaller, and in an alloy it also counts how the atoms share the space.", "Our own script averages the atoms' charges, and gives any maximum of the density on a bond between two like atoms of a non-metal or metalloid to those atoms.", "The values leave out spin–orbit coupling.", "The remaining notes are on the crystal's structure and ground state.", "In our tests on oxides, the gap in r²SCAN with a U missed measured ones by 0.5 eV on average, and was about as often too wide as too narrow.", "r²SCAN+U can choose the wrong magnetic order, or give one to a crystal that really has none."], "values": {"mean_charges_e": {"Ag": 1.15, "Bi": 2.06, "Fe": 1.92, "O": -0.88}, "charges_of_unlike_sites_e": {"O1": -1.01, "O2": -0.3, "O3": -1.03, "O4": -0.3, "O5": -1.11, "O6": -1.06, "O7": -1.11, "O8": -1.12}, "mean_basin_volumes_Å3": {"Ag": 16.4, "Bi": 18.2, "Fe": 7.5, "O": 13.3}}, "structure": {"cell": {"a": 5.176, "b": 5.337, "c": 6.199, "alpha": 68.15, "beta": 79.24, "gamma": 85.45}, "sites": [["Ag", "1a", 0, 0, 0], ["Bi", "1a", 0.7202, 0.2356, 0.4101], ["Fe", "1a", 0.1661, 0.7362, 0.5416], ["Fe", "1a", 0.6193, 0.585, 0.7795], ["O", "1a", 0.0857, 0.0571, 0.2833], ["O", "1a", 0.3254, 0.7204, 0.0362], ["O", "1a", 0.3332, 0.4316, 0.7141], ["O", "1a", 0.4097, 0.6599, 0.2328], ["O", "1a", 0.4415, 0.907, 0.5714], ["O", "1a", 0.7088, 0.2727, 0.0322], ["O", "1a", 0.8848, 0.8774, 0.7515], ["O", "1a", 0.8933, 0.5498, 0.5281]], "relaxed_in": "r²SCAN+U (U = 2.5 eV on Fe)", "starting_structure": "a calculated one from the Alexandria database"}, "ground_state": {"method": "r²SCAN+U", "program": "our DFT code", "energy_above_hull_meV_per_atom": 156, "magnetic_order": "antiferromagnetic"}, "run_times": {"this_property": ["Our DFT code, r²SCAN+U single point with Bader charges (24 atoms, 144 k-points, spin-polarised): 94 s on 16 vCPUs (AMD EPYC)."]}}